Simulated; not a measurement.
{"formula": "TiO(SO4)", "space_group": "C2/c", "property": "Seebeck coefficient against doping and temperature", "of": {"carriers": "electrons"}, "method": {"name": "Boltzmann equation at a constant relaxation time, on HSE06's bands with spin–orbit coupling, as our own script fitted them to its levels and r²SCAN's", "program": "The DFT code and BoltzTraP2 26.3.1", "known_error": "In our only tests with gaps over 1 eV in r²SCAN, on three oxides and TiCoSb, whose gaps reach 2.2 eV, it fell short of all 14 measured coefficients, typically by a third."}, "notes": ["BoltzTraP2 interpolated the bands from 314 k-points that symmetry leaves distinct, and misses further points near the edges by about 3 meV.", "Each mass is that of one parabolic band with as many electrons and the same conductivity or Seebeck coefficient.", "The values without an axis are for grains of all orientations side by side. In so low a symmetry the axes are the conductivity's principal ones, which are found anew at each doping and temperature.", "While one sign of carrier conducts, the coefficient depends on how the relaxation time changes with energy, and not on its length. The second set of values has scattering in proportion to the density of states, which in doped crystals missed measurements by more, nearly always falling short, and sometimes had the wrong sign.", "Doping only moves the Fermi level in the static crystal's bands, which is crude at 10²¹ per cm³. Phonon drag and polarons are left out, and whether the crystal can be so doped or so heated isn't calculated.", "The remaining notes are on the crystal's structure and ground state.", "In a wide-gap oxide of Ti, V, Nb, Ta, Mo or W, the gap in r²SCAN is typically 0 to 15% below the measured edge of absorption, by our tests."], "caution": "Some of these results are doubtful; see the notes after them.", "values": {"net_doping_per_cm3": [1e+18, 1e+19, 1e+20, 1e+21], "seebeck_coefficient_microvolt_per_K": {"300 K": [-629, -432, -250, -127], "600 K": [-759, -561, -365, -182], "900 K": [-805, -607, -409, -214]}, "seebeck_coefficient_with_scattering_by_density_of_states_microvolt_per_K": {"300 K": [-523, -326, -142, -21], "600 K": [-654, -457, -262, -96], "900 K": [-728, -530, -333, -150]}, "seebeck_coefficient_by_axis_microvolt_per_K": {"best conducting": {"300 K": [-633, -436, -254, -124], "600 K": [-758, -560, -364, -179], "900 K": [-803, -604, -406, -211]}, "second": {"300 K": [-571, -374, -184, -180], "600 K": [-805, -606, -409, -214], "900 K": [-831, -633, -434, -235]}, "third": {"300 K": [-685, -489, -310, -34], "600 K": [-680, -482, -285, -106], "900 K": [-748, -550, -353, -167]}}, "conductivity_over_relaxation_time_1e18_per_ohm_m_s": {"300 K": [0.017, 0.17, 1.6, 12], "600 K": [0.01, 0.1, 1.0, 8.8], "900 K": [0.0074, 0.073, 0.73, 6.6]}, "conductivity_over_relaxation_time_by_axis_1e18_per_ohm_m_s": {"best conducting": {"300 K": [0.037, 0.37, 3.5, 27], "600 K": [0.023, 0.23, 2.3, 20], "900 K": [0.016, 0.16, 1.6, 15]}, "second": {"300 K": [0.0079, 0.078, 0.67, 5.6], "600 K": [0.0053, 0.053, 0.53, 5.2], "900 K": [0.0044, 0.044, 0.44, 4.2]}, "third": {"300 K": [0.0053, 0.053, 0.53, 2.5], "600 K": [0.0027, 0.027, 0.25, 1.5], "900 K": [0.0014, 0.014, 0.13, 1.0]}}, "fermi_level_above_the_conduction_band_bottom_eV": {"300 K": [-0.12, -0.06, 0.01, 0.1], "600 K": [-0.32, -0.2, -0.08, 0.05], "900 K": [-0.55, -0.37, -0.19, 0.0]}, "conductivity_mass_in_electron_masses": {"300 K": [1.7, 1.7, 1.8, 2.4], "600 K": [2.7, 2.7, 2.8, 3.2], "900 K": [3.8, 3.8, 3.9, 4.3]}, "seebeck_mass_in_electron_masses": {"300 K": [2.9, 2.9, 3.2, 4.8], "600 K": [3.9, 3.9, 4.0, 4.1], "900 K": [3.7, 3.7, 3.7, 3.6]}, "highest_power_factor_over_relaxation_time_1e10_W_per_m_K2_s": {"300 K": 19, "600 K": 29, "900 K": 30}, "doping_at_that_power_factor_per_cm3": {"300 K": 1e+21, "600 K": 1e+21, "900 K": 1e+21}, "seebeck_coefficient_at_that_power_factor_microvolt_per_K": {"300 K": -127, "600 K": -182, "900 K": -214}, "gap_of_these_bands_eV": 4.31}, "structure": {"cell": {"a": 5.145, "b": 13.783, "c": 9.489, "beta": 89.94}, "sites": [["Ti", "4c", 0.25, 0.25, 0], ["Ti", "4e", 0, 0.0887, 0.25], ["S", "8f", 0.2499, 0.3919, 0.4331], ["O", "8f", 0.0092, 0.3481, 0.0851], ["O", "8f", 0.0515, 0.1851, 0.5912], ["O", "8f", 0.201, 0.1709, 0.1566], ["O", "8f", 0.2219, 0.0313, 0.6698], ["O", "8f", 0.2268, 0.0699, 0.4216]], "relaxed_in": "r²SCAN", "starting_structure": "a calculated one from the Materials Project"}, "ground_state": {"method": "r²SCAN", "program": "dft", "energy_above_hull_meV_per_atom": 0, "magnetic_order": "none"}, "notes_on_the_results": {"notes": ["The bands are r²SCAN's, corrected by a fit to HSE06's own levels at 48 k-points. Near the edges the fit misses a point that is left out of it by about 12 meV, on average.", "The bands have a gap of 4.31 eV, against a gap of 3.08 eV in r²SCAN with spin–orbit coupling.", "Within 0.3 eV of their bottom, the conduction bands have minima at the zone-boundary point k = (0, 1, 0) (one valley), at Γ (one valley, 0.13 eV higher), at a point near k = (0, 0.62, 0) (2 valleys, 0.14 eV higher) and at the zone-boundary point k = (0, 1, 0.5) (one valley, 0.30 eV higher). Here k is in the reciprocal axes of the conventional cell. Near the valence band's top the fit misses one of HSE06's own levels by 27 meV. Valleys with a barrier of under 15 meV between them count as one.", "The highest power factor is sought among the dopings of 10¹⁷ to 10²¹ per cm³ that give the coefficient the carriers' own sign, and leave the Fermi level within 0.5 eV of the gap. At 300, 600 and 900 K it is still rising at one of those limits."]}, "run_times": {"this_property": ["r²SCAN+SOC single point with band energies, 7 runs (28 atoms, 45 k-points): from 20 s (bands at 6 k-points) to 73 s (bands at 78 k-points) on 16 vCPUs (AMD EPYC), summing to 5.5 min.", "Gaussian-process model of a hybrid's correction to the bands, 4 runs: 1 to 5 s each on 4 vCPUs (Intel Xeon), summing to 13 s.", "HSE06+SOC single point with band energies, 4 runs (28 atoms, 12 k-points, light settings): from 64 s (bands at 9 k-points) to 94 s (bands at 12 k-points) on 32 vCPUs (AMD EPYC), summing to 5.3 min.", "BoltzTraP2, band interpolation and Boltzmann transport (28 atoms, 22 bands, 314 irreducible k-points): 7 s on 4 vCPUs (Intel Xeon).", "BoltzTraP2, band interpolation and search for valleys (28 atoms, 22 bands, 314 irreducible k-points): 3 s on 4 vCPUs (Intel Xeon).", "Together these used 4.3 vCPU-hours."]}}